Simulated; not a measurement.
{"material": "amorphous SiO₂/largely crystalline HfO₂ with an oxide layer of 50% Gd and 50% Yb", "family": "dipole layers between amorphous silica and largely crystalline hafnia", "design": {"dopant": "Gd", "codopant": "Yb", "share": 50}, "added_cations_1e14_per_cm2": {"Gd": 3.63, "Yb": 3.63}, "method": "Learned potentials made this structure. NEP89 quenched the two films, and PET-MAD relaxed them, and then, with every mass set to 25 u, melted the middle of the stack at 5000 K, held it at 3200 K for 4.5 ps, cooled it to 1400 K in 9 ps and then to 100 K, and relaxed it. r²SCAN in VASP at 420 eV (PAW, Γ point, dipole correction) then relaxed it for up to 12 steps, towards 0.12 eV/Å. Atoms tagged 0 stayed where the potentials put them, and those tagged 2 moved as one body. A threshold shift is the vacuum step of a blank, which is the same stack with a layer of HfO₂, less this stack's. The learned potential is poor for open 4f shells, so it melted Y in place of Gd, and only the DFT relaxation tells the two apart. There Gd is trivalent, with its 4f electrons held in the core, so their levels are left out of the gap. The learned potential is poor for open 4f shells, so it melted Lu in place of Yb, and only the DFT relaxation tells the two apart. There Yb is trivalent, with its 4f electrons held in the core, so their levels are left out of the gap. Our DFT code has no PAW file of Eu, Gd or Yb with 4f in the core, so VASP calculated these cells. The undoped ones are our DFT code's.", "check_against_measurements": "This method missed its check: for six elements, differences between mean shifts were 0.32 V off, where 0.25 was allowed and predicting no change gives 0.44. That supports a large change's direction, and not its size. The other quantities are unchecked. Measured with Gd alone, in other stacks: about −0.35 V from a cap of unknown dose, though +0.11 V without the gate's silicon overlayer (Caraveo-Frescas et al., Applied Physics Letters, 2012). No measured shift was compared for Yb.", "limits": "There is no silicon channel, gate metal or fixed charge, and the layer was put at the interface by hand. The potentials have no explicit long-range electrostatics. PET-MAD's energies favour large dipoles more than r²SCAN's do, so it probably exaggerates differences between layers. The slab's free faces can set its gap. The melt's height is fixed by an assumed volume for each oxide, which the added thickness mostly repeats.", "note": "This is one small glass. Its step scatters from glass to glass by 0.6 to 1.2 V, depending on the layer, so only the mean of many is a prediction. A state's shares are of its weight inside VASP's PAW spheres, and another division would give other shares.", "zero_of_the_shifts": "The blank only adds HfO₂ to HfO₂, which should shift nothing, yet its vacuum step lies 0.26 ± 0.05 V from that of the stack with no layer, for an unknown cause. So the zero of these shifts is unsure by about that much, and those from the blank were mostly more negative than the measured ones.", "threshold_shift_of_all_cells_V": {"mean": -0.424, "standard_error": 0.083, "cells": 128, "mean_from_the_stack_with_no_layer": -0.159}, "r2SCAN": {"vacuum_step_hafnia_less_silica_eV": 0.233, "slab_gap_eV": 3.925, "highest_filled_state_shares": {"O": 0.94, "Si": 0.0, "Hf": 0.05, "Yb": 0.01, "Gd": 0.0}, "lowest_empty_state_shares": {"O": 0.39, "Si": 0.21, "Hf": 0.02, "Yb": 0.02, "Gd": 0.36}, "threshold_shift_V": -2.16, "largest_force_left_eV_per_angstrom": 0.21, "dopants": {"Gd": {"effective_coordination_number": 4.33, "oxygen_bond_angstrom": 2.225, "share_of_its_oxygens_on_Si": 0.56, "share_of_its_oxygens_on_Hf": 0.44}, "Yb": {"effective_coordination_number": 5.89, "oxygen_bond_angstrom": 2.219, "share_of_its_oxygens_on_Si": 0.3, "share_of_its_oxygens_on_Hf": 0.75}}, "Si_O_Si_bridges": 40, "oxygens_on_one_Si": 16, "O_O_bonds": 0}, "structure_from_the_learned_potentials": {"cell_angstrom": [10.5, 10.5, 29.0], "elements": "O O O O Si O O Si Si Si O O Si O O O O Si Si O O O O O Si Si O Si O O O O O Si Si Si O Si Si Si Si O O O O O O Si O O O O O O O O O O Si Si Si O O Si O O Si O O O Si O O O O O Hf O O Hf O O O O Hf O O O O O O O Hf O Hf O Hf O O Hf O O Hf Hf Hf Hf O Hf Hf O O Hf O O Hf O O O O O O Hf Hf O Hf O O O O O Hf Hf Hf O O Hf O Hf O O Hf O O O O O O O O Yb O Yb Gd O Yb Gd O Gd O O O Yb Gd O", "tags": "10110100000110001001000101100101011111111000110110010101111011101001000121111222212212211111221112221112111221121212212121112112121222221221122211111111111111111111", "positions_angstrom": [[2.24, 9.867, 9.969], [8.428, 9.501, 7.279], [1.355, 2.391, 9.323], [2.942, 7.081, 9.364], [6.46, 1.243, 5.803], [6.379, 10.311, 11.984], [7.334, 5.438, 5.52], [0.918, 10.482, 6.317], [5.293, 10.36, 8.048], [8.407, 6.592, 5.978], [3.147, 2.494, 5.886], [2.127, 8.1, 12.037], [6.712, 10.03, 10.445], [2.041, 4.934, 5.856], [6.105, 4.55, 7.77], [6.341, 0.931, 7.395], [7.877, 3.002, 12.561], [0.314, 2.493, 8.13], [7.405, 8.448, 7.975], [0.178, 9.673, 14.781], [0.814, 1.424, 7.04], [8.409, 8.034, 5.148], [5.873, 8.886, 7.586], [5.061, 5.568, 9.684], [0.693, 5.272, 6.724], [9.41, 2.576, 12.653], [9.744, 1.5, 13.804], [3.574, 0.929, 5.931], [9.287, 2.164, 8.523], [4.889, 2.92, 9.906], [3.861, 0.274, 7.407], [3.561, 10.494, 12.038], [2.281, 0.068, 5.419], [0.825, 9.484, 9.143], [3.129, 9.166, 11.25], [4.159, 6.691, 10.369], [8.795, 6.89, 14.077], [1.361, 6.733, 9.412], [9.23, 1.245, 9.877], [2.087, 6.46, 12.017], [10.167, 0.653, 15.116], [7.872, 6.982, 7.47], [10.147, 10.115, 5.368], [5.003, 0.852, 5.133], [7.669, 0.866, 10.145], [0.413, 8.015, 9.618], [0.218, 3.897, 7.389], [7.706, 7.637, 14.967], [10.394, 3.844, 12.908], [9.927, 5.966, 5.953], [1.153, 6.205, 7.951], [8.483, 8.152, 16.308], [7.592, 0.254, 5.142], [4.489, 8.248, 10.851], [3.555, 4.084, 7.897], [9.816, 1.918, 11.213], [5.312, 10.492, 9.647], [5.545, 5.771, 17.782], [1.516, 3.9, 13.095], [6.264, 4.364, 6.138], [6.778, 5.47, 16.723], [10.139, 10.438, 9.625], [1.146, 5.904, 10.789], [4.898, 4.13, 8.81], [1.591, 5.634, 13.318], [6.743, 2.852, 5.688], [3.355, 4.049, 6.271], [2.384, 3.281, 11.923], [0.94, 9.397, 7.521], [4.732, 4.597, 5.582], [8.635, 9.6, 5.67], [7.373, 8.764, 9.626], [4.54, 9.5, 22.052], [0.142, 4.327, 16.347], [0.116, 5.995, 18.347], [0.501, 9.654, 17.918], [9.718, 4.204, 18.425], [7.308, 0.754, 23.811], [2.011, 9.498, 21.846], [0.768, 2.5, 23.434], [7.308, 7.756, 23.823], [6.61, 6.554, 15.55], [7.308, 4.249, 23.818], [4.865, 4.254, 23.86], [4.458, 0.666, 18.418], [4.865, 7.748, 23.863], [4.544, 2.502, 22.047], [5.846, 7.603, 19.815], [8.318, 2.623, 18.254], [5.509, 2.472, 18.024], [3.048, 9.58, 17.964], [3.142, 7.819, 20.145], [6.013, 2.501, 23.44], [9.787, 9.5, 22.055], [5.371, 2.69, 15.708], [1.065, 1.187, 15.876], [7.013, 2.486, 19.726], [4.866, 0.753, 23.863], [7.26, 6.009, 21.862], [6.012, 9.5, 23.444], [1.224, 7.501, 16.146], [0.628, 4.208, 19.978], [1.694, 3.022, 16.425], [0.763, 6.001, 23.436], [1.716, 2.452, 19.806], [1.759, 9.54, 19.676], [0.657, 0.739, 20.013], [3.425, 7.751, 22.331], [6.008, 6.002, 23.444], [8.336, 7.657, 20.125], [3.181, 4.077, 20.194], [8.672, 7.752, 22.345], [3.235, 0.699, 20.121], [7.258, 9.502, 21.858], [7.026, 5.954, 19.769], [4.542, 6.003, 22.044], [10.121, 4.254, 23.865], [0.653, 7.884, 19.92], [2.062, 7.754, 23.81], [8.234, 9.674, 18.359], [9.788, 6.004, 22.05], [4.249, 4.168, 18.482], [6.931, 9.415, 19.803], [5.653, 9.466, 18.065], [3.428, 4.252, 22.328], [5.857, 0.731, 19.87], [1.965, 3.365, 14.5], [2.015, 2.503, 21.846], [3.006, 5.846, 18.294], [2.062, 4.248, 23.803], [1.72, 9.378, 16.087], [3.43, 0.751, 22.329], [8.676, 4.253, 22.343], [10.122, 0.752, 23.863], [9.791, 2.504, 22.051], [0.767, 9.498, 23.435], [8.346, 0.841, 20.265], [8.679, 0.752, 22.34], [2.062, 0.749, 23.799], [6.789, 4.022, 16.027], [1.609, 6.077, 19.748], [2.012, 6.007, 21.85], [10.119, 7.749, 23.867], [7.264, 2.507, 21.857], [8.424, 4.358, 20.174], [5.247, 1.991, 13.768], [8.027, 5.653, 17.81], [2.934, 2.363, 18.143], [6.762, 8.953, 14.591], [9.625, 0.842, 18.456], [3.35, 9.465, 15.01], [4.283, 7.678, 18.368], [0.076, 6.135, 15.061], [8.946, 0.73, 16.179], [7.238, 9.982, 16.496], [6.184, 2.114, 11.834], [3.612, 5.996, 11.737], [9.657, 7.908, 18.229], [5.415, 0.715, 16.084], [0.444, 2.57, 18.122], [5.844, 4.263, 19.85], [4.964, 10.226, 14.009], [2.894, 1.794, 10.551], [3.802, 3.708, 16.326]]}, "structure_after_r2SCAN": {"cell_angstrom": [10.5, 10.5, 29.0], "elements": "O O O O Si O O Si Si Si O O Si O O O O Si Si O O O O O Si Si O Si O O O O O Si Si Si O Si Si Si Si O O O O O O Si O O O O O O O O O O Si Si Si O O Si O O Si O O O Si O O O O O Hf O O Hf O O O O Hf O O O O O O O Hf O Hf O Hf O O Hf O O Hf Hf Hf Hf O Hf Hf O O Hf O O Hf O O O O O O Hf Hf O Hf O O O O O Hf Hf Hf O O Hf O Hf O O Hf O O O O O O O O Yb O Yb Gd O Yb Gd O Gd O O O Yb Gd O", "tags": "10110100000110001001000101100101011111111000110110010101111011101001000121111222212212211111221112221112111221121212212121112112121222221221122211111111111111111111", "positions_angstrom": [[2.206, 9.795, 9.974], [8.428, 9.501, 7.279], [1.364, 2.366, 9.308], [2.908, 7.038, 9.394], [6.46, 1.243, 5.803], [6.367, 10.204, 11.988], [7.334, 5.438, 5.52], [0.918, 10.482, 6.317], [5.293, 10.36, 8.048], [8.407, 6.592, 5.978], [3.147, 2.494, 5.886], [2.065, 8.005, 12.026], [6.718, 9.984, 10.45], [2.041, 4.934, 5.856], [6.105, 4.55, 7.77], [6.341, 0.931, 7.395], [7.871, 2.808, 12.724], [0.314, 2.493, 8.13], [7.405, 8.448, 7.975], [0.185, 9.34, 14.636], [0.814, 1.424, 7.04], [8.409, 8.034, 5.148], [5.873, 8.886, 7.586], [5.045, 5.558, 9.683], [0.693, 5.272, 6.724], [9.416, 2.422, 12.7], [9.827, 1.224, 13.692], [3.574, 0.929, 5.931], [9.287, 2.164, 8.523], [4.888, 2.905, 9.88], [3.861, 0.274, 7.407], [3.505, 10.405, 12.059], [2.281, 0.068, 5.419], [0.792, 9.449, 9.145], [3.063, 9.086, 11.268], [4.126, 6.646, 10.398], [8.571, 6.433, 13.836], [1.325, 6.698, 9.429], [9.22, 1.235, 9.872], [2.03, 6.363, 12.032], [10.176, 0.318, 14.994], [7.872, 6.982, 7.47], [10.147, 10.115, 5.368], [5.003, 0.852, 5.133], [7.674, 0.816, 10.161], [0.366, 7.979, 9.604], [0.218, 3.897, 7.389], [7.562, 7.224, 14.78], [10.36, 3.716, 13.015], [9.927, 5.966, 5.953], [1.153, 6.205, 7.951], [8.451, 7.712, 16.072], [7.592, 0.254, 5.142], [4.447, 8.198, 10.882], [3.555, 4.084, 7.897], [9.796, 1.951, 11.181], [5.318, 10.47, 9.649], [5.499, 5.347, 17.704], [1.5, 3.783, 13.118], [6.264, 4.364, 6.138], [6.721, 5.096, 16.633], [10.123, 10.425, 9.612], [1.093, 5.838, 10.781], [4.898, 4.13, 8.81], [1.544, 5.506, 13.315], [6.743, 2.852, 5.688], [3.355, 4.049, 6.271], [2.34, 3.226, 11.897], [0.94, 9.397, 7.521], [4.732, 4.597, 5.582], [8.635, 9.6, 5.67], [7.378, 8.731, 9.617], [4.488, 9.053, 21.927], [0.04, 3.891, 16.284], [0.092, 5.541, 18.264], [0.488, 9.277, 17.778], [9.685, 3.77, 18.351], [7.257, 0.307, 23.687], [1.959, 9.052, 21.721], [0.717, 2.054, 23.309], [7.257, 7.31, 23.698], [6.478, 6.194, 15.48], [7.257, 3.802, 23.693], [4.814, 3.808, 23.735], [4.423, 0.221, 18.307], [4.814, 7.302, 23.738], [4.492, 2.056, 21.922], [5.823, 7.172, 19.694], [8.279, 2.194, 18.165], [5.478, 2.039, 17.918], [3.023, 9.145, 17.842], [3.099, 7.384, 20.032], [5.962, 2.054, 23.316], [9.736, 9.053, 21.93], [5.345, 2.312, 15.716], [1.07, 0.855, 15.751], [6.97, 2.047, 19.622], [4.815, 0.306, 23.738], [7.208, 5.562, 21.738], [5.961, 9.053, 23.319], [1.045, 7.126, 16.059], [0.6, 3.764, 19.881], [1.652, 2.66, 16.37], [0.712, 5.554, 23.312], [1.683, 2.013, 19.698], [1.73, 9.114, 19.563], [0.631, 0.305, 19.899], [3.374, 7.304, 22.207], [5.956, 5.555, 23.319], [8.301, 7.229, 20.005], [3.15, 3.612, 20.092], [8.621, 7.306, 22.22], [3.207, 0.25, 19.999], [7.207, 9.055, 21.734], [7.003, 5.537, 19.675], [4.491, 5.556, 21.919], [10.069, 3.808, 23.74], [0.626, 7.474, 19.774], [2.01, 7.307, 23.685], [8.198, 9.249, 18.21], [9.737, 5.558, 21.926], [4.218, 3.748, 18.411], [6.911, 8.974, 19.678], [5.63, 9.034, 17.944], [3.377, 3.805, 22.204], [5.827, 0.291, 19.737], [1.962, 3.19, 14.49], [1.964, 2.056, 21.721], [2.965, 5.397, 18.214], [2.01, 3.801, 23.678], [1.658, 8.962, 15.982], [3.379, 0.304, 22.204], [8.625, 3.806, 22.218], [10.07, 0.306, 23.738], [9.74, 2.058, 21.926], [0.716, 9.052, 23.311], [8.301, 0.385, 20.142], [8.627, 0.305, 22.216], [2.01, 0.302, 23.675], [6.754, 3.654, 15.92], [1.561, 5.652, 19.647], [1.961, 5.56, 21.725], [10.068, 7.302, 23.742], [7.212, 2.06, 21.732], [8.383, 3.934, 20.06], [5.134, 1.722, 13.765], [7.995, 5.277, 17.687], [2.908, 1.919, 18.035], [6.647, 8.567, 14.448], [9.594, 0.418, 18.354], [3.292, 9.049, 14.891], [4.253, 7.245, 18.273], [-0.169, 5.726, 15.0], [8.925, 0.332, 16.031], [7.219, 9.554, 16.362], [6.149, 2.032, 11.917], [3.563, 5.917, 11.74], [9.65, 7.475, 18.053], [5.409, 0.302, 15.964], [0.413, 2.147, 18.028], [5.821, 3.83, 19.733], [4.9, 9.925, 13.958], [2.92, 1.74, 10.541], [3.785, 3.331, 16.281]]}, "run_times": ["melt and quench of 2 cells with the learned potential PET-MAD, 64 runs (164 atoms): 2,868 to 4,470 s each on 4 vCPUs (AMD EPYC, Intel Xeon).", "r²SCAN relaxation in VASP, 128 runs (164 atoms): 917 to 5,126 s each on 16 vCPUs (AMD EPYC, Intel Xeon).", "HSE06 single point in VASP, 4 runs (164 atoms): 1,371 to 2,022 s each on 16 vCPUs (AMD EPYC, Intel Xeon)."]}